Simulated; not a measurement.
{"formula": "Sr2Ca2MnFe3O12", "space_group": "Pm", "property": "band gap", "method": {"name": "HSE06, without phonons or spin–orbit coupling", "program": "dft", "known_error": "In our tests HSE06 and r²SCAN disagreed on which magnets are half-metals, as on Co₂MnSi and Co₂FeSi, and we have no test of one spin's gap against measurement."}, "notes": ["HSE06 exaggerates a metal's splitting of the spins, and can make a half-metal of one that really has no such gap, or no moments.", "The calculation keeps the crystal's symmetry, so it could miss a gap that needs orbitals or charges to order, or atoms to pair.", "The remaining notes are on the crystal's structure and ground state.", "r²SCAN+U can choose the wrong magnetic order, or give one to a crystal that really has none."], "caution": "The crystal's structure or ground state is in some doubt; see the notes after the results.", "structure": {"cell": {"a": 7.635, "b": 7.573, "c": 7.625, "beta": 89.95}, "sites": [["Sr", "1a", -0.0105, 0, 0.0018], ["Sr", "1a", 0.4898, 0, 0.0018], ["Sr", "1b", 0, 0.5, 0], ["Sr", "1b", 0.5075, 0.5, 0.5002], ["Ca", "1a", -0.0024, 0, 0.5012], ["Ca", "1a", 0.4961, 0, 0.5014], ["Ca", "1b", 0.0183, 0.5, 0.4989], ["Ca", "1b", 0.4915, 0.5, 0.0006], ["Mn", "2c", 0.2495, 0.2496, 0.2527], ["Fe", "2c", 0.2493, 0.2497, 0.749], ["Fe", "2c", 0.7486, 0.2504, 0.2533], ["Fe", "2c", 0.7485, 0.2504, 0.7488], ["O", "1a", 0.2812, 0, 0.276], ["O", "1a", 0.2714, 0, 0.7275], ["O", "1a", 0.7251, 0, 0.2312], ["O", "1a", 0.7306, 0, 0.773], ["O", "1b", 0.22, 0.5, 0.24], ["O", "1b", 0.231, 0.5, 0.7632], ["O", "1b", 0.7808, 0.5, 0.284], ["O", "1b", 0.7762, 0.5, 0.7165], ["O", "2c", 0.0007, 0.2224, 0.2743], ["O", "2c", 0.2656, 0.2681, 0.5], ["O", "2c", 0.2324, 0.2337, 0.0021], ["O", "2c", 0.4976, 0.2807, 0.2302], ["O", "2c", 0.5013, 0.2741, 0.7709], ["O", "2c", 0.7622, 0.2737, 0.999], ["O", "2c", 0.724, 0.2178, 0.5027], ["O", "2c", 0.9971, 0.2295, 0.7275]], "relaxed_in": "r²SCAN+U (U = 1.7 eV on Mn and 2.5 eV on Fe)", "starting_structure": "a calculated one from the Materials Project"}, "values": {"band_gap_eV": 0.0, "gap_of_one_spin_eV": 1.98, "sizes_of_the_largest_moments_within_atomic_spheres_μB": {"Fe": 3.55, "Mn": 2.79}}, "ground_state": {"method": "r²SCAN+U", "program": "dft", "energy_above_hull_meV_per_atom": 26, "band_gap_eV": 0.0, "magnetic_order": "ferromagnetic"}, "notes_on_the_results": {"notes": ["It is a half-metal in HSE06: the minority spin has a gap of 1.98 eV, with the Fermi level about 0.7 eV above the gap's lower edge.", "In r²SCAN+U it is a half-metal too.", "The remaining notes are on the crystal's structure and ground state.", "The crystal comes out as a metal with its U, which suits insulators: a U favours moments, and an order of charges or orbitals that would open a gap can be missed."]}, "run_times": {"this_property": ["HSE06 single point with band energies, 2 runs (40 atoms, 36 k-points, bands at 9 k-points, spin-polarised): 3.1 to 3.4 min each on 32 vCPUs (AMD EPYC).", "PBEsol+U single point (40 atoms, 8 k-points, spin-polarised): 26 s on 4 vCPUs (AMD EPYC).", "PBEsol+U search for the lowest filling of the orbitals (40 atoms, 8 k-points, spin-polarised, light settings): 13 min on 4 vCPUs (Intel Xeon Platinum 8488C).", "PBEsol+U single point, 5 runs (40 atoms, 8 k-points, spin-polarised): 28 to 56 s each on 4 vCPUs, summing to 3.8 min.", "Together these used 4.6 vCPU-hours."]}}